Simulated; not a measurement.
{"title": "Selective deposition: GaCl₃ [gallium trichloride] on a layer of the inhibitor SiMe₃(NMe₂) [(dimethylamino)trimethylsilane] on amorphous Al₂O₃ with 7.2 OH per nm²", "layer": {"each_molecule_binds_by": "SiMe₃(NMe₂) + H* → SiC₃H₉* + C₂H₇N", "molecules_in_the_full_cell": 3, "molecules_per_nm2": 2.7, "note": "The layer is taken as given here, whether or not it would form and last at a process's temperature."}, "notation": "A star marks what is bound to the surface, and an inhibitor's group is written as its formula in square brackets.", "series": [{"series": "Selective deposition: GaCl₃ [gallium trichloride] on a layer of SiMe₃(NMe₂) [(dimethylamino)trimethylsilane] on each surface", "what_changes": "the surface"}, {"series": "Selective deposition: each precursor on a layer of SiMe₃(NMe₂) [(dimethylamino)trimethylsilane] on amorphous Al₂O₃ with 7.2 OH per nm²", "what_changes": "the precursor"}, {"series": "Selective deposition: GaCl₃ [gallium trichloride] on a layer of each inhibitor on amorphous Al₂O₃ with 7.2 OH per nm²", "what_changes": "the inhibitor"}], "method": {"slab": "The slab was cut from a glass that the learned potential PET-MAD-S 1.6 quenched from the melt, and that r²SCAN+rVV10 relaxed to zero stress. Its lower part is held, and carries three split water molecules. That potential placed the water, and annealed the slab, and r²SCAN+rVV10 then chose among several forms. Learned potentials proposed the layer's packing. For this record DFT relaxed all but the 52 held atoms of the slab's 147 (Al₃₆Si₃C₉H₃₈O₆₁), in a periodic cell of 10.36 by 10.70 Å at 90° (1.11 nm²) that is 27.5 Å high. Those atoms and that height are the full layer's.", "dft": "Plane-wave PAW DFT, with a cutoff of 540 eV (around which the plane waves fade out), the Γ point alone, Gaussian smearing of 0.01 eV and a dipole correction. Each gas is one molecule in a box, at the same cutoff. Structures were converged on r²SCAN+rVV10's own forces, to 0.05 eV/Å, or at worst 0.1, unless a doubt says otherwise, by our optimiser, in which a learned potential only chooses the next point. Each energy is then a single point with a search for lower electronic states, magnetic ones included. The values in HSE06-D3(BJ), optB88-vdW, rev-vdW-DF2 and ωB97M-V are such single points on r²SCAN+rVV10's structures, and not those methods' own minima or saddles.", "search": "The structures were proposed by the potential PET-MAD (PET-MAD-S 1.6, learned from r²SCAN without spin), with D3(BJ) added. For binding, the whole precursor was dropped on the layer from up to 32 starts, and the lowest were briefly annealed with the layer. A reaction's own start counts as bound too, unless the potential's way in to it has a hump that would hinder it. A lower start behind such a hump is noted, or listed as a reaction if it binds by over 1.8 eV. Each search's energies count from the lowest, in DFT, of a few forms of the layer alone, among them any lower one that it had itself made. These reactions were searched, unless a note says otherwise: the sort that is fastest on the clean face and up to two others, at the roomiest places that the layer leaves, and the likeliest of a few sorts of attack on the inhibitor. For each, the precursor was lowered into the layer from up to 32 starts, held with its bonds half made, and annealed. The lowest structures were climbed to saddles, or scanned along those bonds. Where the top was low, the precursor was also drawn back out by stages, to look for a higher point on its way in. DFT then converged the best path's top and its products, but didn't follow the path between them. A saddle has a negative curvature in DFT along the reacting bonds, and may have soft unstable motions besides. Where none was reached, the top is a structure that springs held, without the springs' energy, which can lie above or below the true saddle. Where the way in has a top too, the values are for the one whose free energy at 500 K is estimated to be higher, and each rate takes whichever is higher by its own method and temperature. A second learned potential also annealed some of the best structures, and its structure is used where DFT found that clearly lower. A lower pose or path, or another reaction altogether, may exist.", "states": "All of these are r²SCAN+rVV10's, unless a key names another method. An atom's number is its place in the cell, and a bonded neighbour is any atom within about 1.3 times the sum of the covalent radii, which at a saddle can be a mere contact. Energies count from the surface before the step, with any arriving gas far away. A slab's gap and edges are those of the whole thin slab at its k-points, surface states and underside included, so they aren't the material's own. The dipole is the whole cell's, and is positive where its positive end is on top. The room above a site is the mean distance to the inhibitors' nearest heavy atom from points 1.5, 3 and 4.5 Å above it, each counted up to 6 Å. Positions are those of the precursor and the atoms that hold it, with the vacuum along +z.", "rates": "Rates are by transition-state theory, from each named method's energies on r²SCAN+rVV10's structures, with a value for each temperature. The spread is the range of the methods' logarithms. rev-vdW-DF2 and optB88-vdW are close kin, so their agreement shows little. Gases are ideal, with their translation, rigid rotation, symmetry number and spin. Calculated vibrations are r²SCAN+rVV10's harmonic ones, of the whole molecule and of the surface's light atoms that it engages. A small imaginary one counts as real, and any under 50 cm⁻¹ is raised to that. Vibrations from the clean face are r²SCAN+rVV10's harmonic ones for the same sort of state without the inhibitor, so they leave out any entropy that crowding takes. Estimated vibrations come from a rule of ours, which turns a gas's rigid motions into soft vibrations and is fitted to calculated ones, so their prefactors are only typical ones. On 919 calculated states, most of them outside that fit, it misses the free energy's thermal part by 12% on average (about 13-fold in a rate at 280 °C), and by far more with bulky ligands, so it's shifted to match a like calculated state where there is one. Every site is taken to cover 0.2 nm², to match the calculated one, to ignore its neighbours and to trap each molecule that strikes it while it's empty. Desorption follows from that by detailed balance. “At once” marks a constant over kT/h, about 10¹³ s⁻¹, where this theory fails and no spread is given. A reaction's rate is how fast an unreacted site is converted for good, if that were its only reaction. A product can fall back until its by-product leaves, or until a further step uses it up, which is assumed to take a second. Only the time that a site spends unreacted is counted, so a rate can exceed that step's. The rate includes the wait for a molecule, so it can't exceed the collisions, and methods that all reach that limit may still differ on the barrier. Tunnelling, other conformers and a weakly bound molecule's free gliding are left out, so the spread isn't the whole error. These are single steps on an ideal face, and not rates of growth."}, "known_errors": ["This method's transition states missed our check against measurements: r²SCAN+rVV10 put 18 of 19, mostly of small molecules on silicon and metals, lower against the gas than experiments do, and was off by 0.38 eV on average (76% of their mean size, or 3.7 decades in a rate at 250 °C), and rev-vdW-DF2 by 0.30 eV (59%). A second check judged r²SCAN+rVV10's mean errors by pass marks that we fixed beforehand. Its measurements are mostly of small molecules, and its desorptions mostly of weakly bound ones, near 200 K. The 55 free-energy barriers to desorption from metals were 22% off, mostly too high, which passes, but is no better than guessing one value for all (rev-vdW-DF2 was 30% off, mostly too low, and misses). Without Au and Ag r²SCAN+rVV10's error is 32%, which would miss. The 31 on bare oxides and graphite were 18% off, which passes (rev-vdW-DF2 was 29% off, and misses). The 20 prefactors of desorption were 1.5 decades off, mostly too high, which only just passes, but is no better than guessing one value for all. The 16 free-energy barriers to a first reaction on metals were 26% off, mostly too low, which misses (rev-vdW-DF2 was 26% off, mostly too low, and misses). The 14 free-energy barriers to a layer's decomposition on metals were 51% off, mostly too high, which misses, and is no better than guessing one value for all (rev-vdW-DF2 was 50% off, and misses). The worst was four times too high, in a perfect layer that left its fragments no free site, and 3 more layers gave no value. The 10 chances that a precursor reacts at a collision were 4.2 decades off, too high in 8, which misses, and is no better than guessing one value for all (rev-vdW-DF2 was 4.0 decades off, too high in 8, and misses). About half of those references are our estimates from the dose that saturates a face, whereas the calculation is for its best site. The 12 chances that H₂ or CH₄ reacts at a collision with a metal were 1.6 decades off, too high in 12, which passes (rev-vdW-DF2 was 1.0 decades off, too high in 10, and passes). The 43 full layers' densities were 27% off, which misses. On metals the outcome was right for 42 of 43 molecules that react on heating, and 18 of 27 that leave whole, which misses. Another 5 of its slowest cases hadn't ended. No rate was checked for a precursor of Mo, Ru or Hf, on a native oxide, or for any precursor on a layer.", "The layer is one packing in a small periodic cell, on an ideal slab, and a missing molecule repeats in every cell. A real layer has a range of gaps, and boundaries and dirt, and can spread aside to make room. A co-reactant can also change it, as by hydrolysing a silane's remaining ligands. So these numbers don't say whether a real film grows. No barrier in a layer has been checked against a measurement.", "Forty cases on layers were searched again, from another seed and with twice the effort. In r²SCAN+rVV10, 76 bound states moved by 0.06 eV on average (5% of the binding), and three were lower by 0.2 to 0.9 eV. 126 reactions' tops moved by 0.15 eV (13% of their mean distance from the gas's level): 12 were lower by 0.2 to 1.3 eV, and 14 higher by 0.2 to 1.0. So the fastest rate at 250 °C moved over a hundredfold on 17 of 75 faces. Both searches share their potentials and their rules for sites, and can miss the same path.", "Outside the rates, energies are electronic ones, extrapolated to no smearing, with no zero-point, thermal or entropy terms and no spin–orbit coupling. They hold for this slab and coverage, and the slab's size wasn't varied for this case.", "These are calculated steps on ideal slabs, and no forecast of whether or where a film grows, even where the methods agree. A rule that we built on such steps called 22 of 50 published cases of selective deposition rightly (44%), where always saying “no selectivity” gets 25.", "The Al₂O₃ slab isn't in its lowest form. The values here count from the slab as it was prepared, unless they say otherwise."], "doubts": ["This is one patch of 1.1 nm² of one glass, whose sites differ from each other and from other patches'."], "on_the_full_layer": {"the_layer_alone": {"room_above_the_roomiest_site_Å": 3.3, "gap_eV": {"r²SCAN+rVV10": 4.08, "HSE06-D3(BJ)": 4.98}, "band_edges_from_the_vacuum_eV": {"r²SCAN+rVV10": {"highest_filled": -6.45, "lowest_empty": -2.37}, "HSE06-D3(BJ)": {"highest_filled": -7.12, "lowest_empty": -2.15}}, "dipole_e_Å": -0.4}, "binding": {"value": {"quantity": "adsorption energy of the whole precursor, which is negative where it binds", "eV": {"r²SCAN+rVV10": -1.33, "HSE06-D3(BJ)": -1.37, "optB88-vdW": -1.27, "rev-vdW-DF2": -1.05, "ωB97M-V": -1.45}, "agreement": "The slab's 5 methods with dispersion agree on the sign, and span 0.40 eV, or 30% of r²SCAN+rVV10's value."}, "held_by": "bonding of its Ga to the face's O, bonding of its Cl to the face's Al and hydrogen bonding of its Cl to the face's H", "shortest_distances_Å": {"its Cl to the face's H": 2.24, "its Cl to the face's Al": 2.5, "its Ga to the face's O": 1.92}, "height_of_its_Ga_above_the_undisturbed_layer's_highest_heavy_atom_Å": -1.3, "bader_charge_of_the_bound_molecule_e": -0.12}, "reactions": [{"sort": "exchange of its Cl with the face's O–H", "equation": "O–H* + GaCl₃ → O–GaCl₂* + HCl", "outcome": "DFT converged a saddle, which in the learned potential leads from the whole precursor to the products. On the way in between the inhibitors, the potential found no hump that lay above both its own top of the reaction and a level 1.1 eV under the gas.", "values": [{"quantity": "energy of the saddle, from the layer and the gas apart", "eV": {"r²SCAN+rVV10": -0.13, "HSE06-D3(BJ)": -0.14, "optB88-vdW": -0.07, "rev-vdW-DF2": 0.14, "ωB97M-V": -0.15}, "agreement": "The slab's 5 methods with dispersion disagree on the sign, and span 0.29 eV, or 223% of r²SCAN+rVV10's value."}, {"quantity": "barrier, from the bound precursor to the saddle", "eV": {"r²SCAN+rVV10": 1.2, "HSE06-D3(BJ)": 1.23, "optB88-vdW": 1.2, "rev-vdW-DF2": 1.19, "ωB97M-V": 1.3}, "agreement": "The slab's 5 methods with dispersion span 0.11 eV, or 9% of r²SCAN+rVV10's value."}, {"quantity": "that top less the same reaction's on the clean face, each from its own reactants apart, in its own cell and at its own best site, which needn't be the same one", "eV": {"r²SCAN+rVV10": 0.84, "HSE06-D3(BJ)": 0.84, "optB88-vdW": 0.72, "rev-vdW-DF2": 0.8, "ωB97M-V": 0.76}, "agreement": "The slab's 5 methods with dispersion agree on the sign, and span 0.12 eV, or 14% of r²SCAN+rVV10's value."}, {"quantity": "reaction energy with all the products on the surface, from the layer and the gas apart", "eV": {"r²SCAN+rVV10": -0.53, "HSE06-D3(BJ)": -0.59, "optB88-vdW": -0.54, "rev-vdW-DF2": -0.31, "ωB97M-V": -0.62}, "agreement": "The slab's 5 methods with dispersion agree on the sign, and span 0.31 eV, or 58% of r²SCAN+rVV10's value."}, {"quantity": "reaction energy with its last product in the gas, from the layer and the gas apart", "eV": {"r²SCAN+rVV10": -0.19, "HSE06-D3(BJ)": -0.25, "optB88-vdW": -0.16, "rev-vdW-DF2": 0.0, "ωB97M-V": -0.3}, "agreement": "The slab's 5 methods with dispersion span 0.30 eV, or 158% of r²SCAN+rVV10's value."}], "states": [{"state": "the reaction's top", "energy_eV": -0.13, "lengths_Å": {"H101–Cl149": 1.5, "Ga148–O100": 1.96, "O100–H101": 1.26, "Ga148–Cl149": 3.06}, "height_of_its_Ga_above_the_undisturbed_layer's_highest_heavy_atom_Å": -1.7, "bonded_neighbours_Å": {"O100": "H101 1.26, Al84 1.89, Al75 2.02, Ga148 1.96", "H101": "O100 1.26, Cl149 1.50", "Ga148": "O105 1.91, O100 1.96, Cl151 2.11, Cl150 2.16", "Cl149": "H101 1.50"}, "bader_charges_e": {"O100": -1.5, "H101": 0.52, "Ga148": 1.79, "Cl149": -0.62}, "gap_eV": {"r²SCAN+rVV10": 3.86, "HSE06-D3(BJ)": 4.73}, "dipole_e_Å": -0.7}, {"state": "the products on the surface", "energy_eV": -0.53, "lengths_Å": {"H101–Cl149": 1.3, "Ga148–O100": 1.84, "O100–H101": 4.45, "Ga148–Cl149": 4.38}, "height_of_its_Ga_above_the_undisturbed_layer's_highest_heavy_atom_Å": -1.8, "bonded_neighbours_Å": {"O100": "Al84 1.82, Al75 1.92, Ga148 1.84", "H101": "Cl149 1.30", "Ga148": "O100 1.84, O105 1.94, Cl151 2.12, Cl150 2.20", "Cl149": "H101 1.30"}, "bader_charges_e": {"O100": -1.56, "H101": 0.34, "Ga148": 1.8, "Cl149": -0.37}, "gap_eV": {"r²SCAN+rVV10": 4.16, "HSE06-D3(BJ)": 5.06}, "dipole_e_Å": -0.65}, {"state": "the surface without what leaves", "energy_eV": -0.19, "lengths_Å": {"Ga148–O100": 1.85}, "height_of_its_Ga_above_the_undisturbed_layer's_highest_heavy_atom_Å": -1.8, "bonded_neighbours_Å": {"O100": "Al84 1.82, Al75 1.92, Ga148 1.85", "Ga148": "O100 1.85, O105 1.96, Cl151 2.13, Cl150 2.17"}, "bader_charges_e": {"O100": -1.56, "Ga148": 1.8}, "gap_eV": {"r²SCAN+rVV10": 4.23, "HSE06-D3(BJ)": 5.13}, "dipole_e_Å": -0.51}], "positions_Å": {"the reaction's top": "Al75 9.19 2.49 15.66; Al84 8.08 -0.06 15.84; O100 7.61 1.62 16.57; H101 6.39 1.77 16.82; O105 9.78 2.64 17.38; Ga148 8.03 2.67 18.17; Cl149 5.11 1.99 17.58; Cl150 7.19 4.66 17.97; Cl151 8.07 2.00 20.17"}}, {"sort": "scission of its Ga–Cl bond", "equation": "GaCl₃ → GaCl₂* + Cl*", "outcome": "Its products didn't keep their bonds as DFT relaxed them."}, {"sort": "an attack across the Si–O bond that anchors the inhibitor", "equation": "O–[C₃H₉Si]* + GaCl₃ → O–GaCl₂* + [C₃H₉Si]Cl", "outcome": "DFT converged a saddle, which in the learned potential leads from the whole precursor to the products. On the way in between the inhibitors, the potential found no hump that lay above both its own top of the reaction and a level 1.1 eV under the gas.", "values": [{"quantity": "energy of the saddle, from the layer and the gas apart", "eV": {"r²SCAN+rVV10": 0.24, "HSE06-D3(BJ)": 0.23, "optB88-vdW": 0.21, "rev-vdW-DF2": 0.42, "ωB97M-V": 0.17}, "agreement": "The slab's 5 methods with dispersion agree on the sign, and span 0.25 eV, or 104% of r²SCAN+rVV10's value."}, {"quantity": "barrier, from the bound precursor to the saddle", "eV": {"r²SCAN+rVV10": 1.57, "HSE06-D3(BJ)": 1.61, "optB88-vdW": 1.48, "rev-vdW-DF2": 1.47, "ωB97M-V": 1.61}, "agreement": "The slab's 5 methods with dispersion span 0.14 eV, or 9% of r²SCAN+rVV10's value."}, {"quantity": "reaction energy with all the products on the surface, from the layer and the gas apart", "eV": {"r²SCAN+rVV10": -0.08, "HSE06-D3(BJ)": -0.12, "optB88-vdW": -0.13, "rev-vdW-DF2": 0.09, "ωB97M-V": -0.11}, "agreement": "The slab's 5 methods with dispersion disagree on the sign, and span 0.22 eV, about a value near zero."}, {"quantity": "reaction energy with its last product in the gas, from the layer and the gas apart", "eV": {"r²SCAN+rVV10": 0.07, "HSE06-D3(BJ)": 0.12, "optB88-vdW": 0.29, "rev-vdW-DF2": 0.23, "ωB97M-V": 0.08}, "agreement": "The slab's 5 methods with dispersion agree on the sign, and span 0.22 eV, about a value near zero."}], "states": [{"state": "the reaction's top", "energy_eV": 0.24, "lengths_Å": {"Si109–Cl149": 2.33, "Ga148–O105": 1.8, "Si109–O105": 2.31, "Ga148–Cl149": 2.29}, "height_of_its_Ga_above_the_undisturbed_layer's_highest_heavy_atom_Å": -1.2, "bonded_neighbours_Å": {"O105": "Al75 1.77, Ga148 1.80", "Si109": "C118 1.85, C110 1.88, C114 1.88, Cl149 2.33", "Ga148": "O105 1.80, Cl151 2.15, Cl150 2.18, Cl149 2.29", "Cl149": "Ga148 2.29, Si109 2.33"}, "bader_charges_e": {"O105": -1.47, "Si109": 2.89, "Ga148": 1.73, "Cl149": -0.67}, "gap_eV": {"r²SCAN+rVV10": 4.19, "HSE06-D3(BJ)": 5.07}, "dipole_e_Å": -0.56}, {"state": "the products on the surface", "energy_eV": -0.08, "lengths_Å": {"Si109–Cl149": 2.19, "Ga148–O105": 1.75, "Si109–O105": 3.32, "Ga148–Cl149": 2.44}, "height_of_its_Ga_above_the_undisturbed_layer's_highest_heavy_atom_Å": -1.2, "bonded_neighbours_Å": {"O105": "Al75 1.74, Ga148 1.75", "Si109": "C118 1.84, C110 1.85, C114 1.85, Cl149 2.19", "Ga148": "O105 1.75, Cl151 2.15, Cl150 2.19, Cl149 2.44", "Cl149": "Si109 2.19, Ga148 2.44"}, "bader_charges_e": {"O105": -1.44, "Si109": 2.92, "Ga148": 1.73, "Cl149": -0.72}, "gap_eV": {"r²SCAN+rVV10": 4.24, "HSE06-D3(BJ)": 5.14}, "dipole_e_Å": -0.44}, {"state": "the surface without what leaves", "energy_eV": 0.07, "lengths_Å": {"Ga148–O105": 1.78}, "height_of_its_Ga_above_the_undisturbed_layer's_highest_heavy_atom_Å": -2.5, "bonded_neighbours_Å": {"O105": "Al75 1.73, Ga148 1.78", "Ga148": "O105 1.78, O90 2.11, Cl151 2.16, Cl150 2.17"}, "bader_charges_e": {"O105": -1.46, "Ga148": 1.77}, "gap_eV": {"r²SCAN+rVV10": 3.86, "HSE06-D3(BJ)": 4.72}, "dipole_e_Å": -0.83}]}], "rates": {"celsius": [150, 250, 350], "gas_pressure_Pa": 10, "log10_collisions_with_a_site_per_second": [4.3, 4.2, 4.2], "the_whole_molecule": {"vibrations": "estimated", "entropy_of_adsorption_J_per_mol_K_at_250_C_and_1_bar": -192, "desorption": {"log10_prefactor_per_second_at_250_C": 18.1, "arrhenius_activation_energy_eV_at_250_C": {"r²SCAN+rVV10": 1.36, "rev-vdW-DF2": 1.08, "optB88-vdW": 1.3, "HSE06-D3(BJ)": 1.4, "ωB97M-V": 1.47}, "log10_rate_constant_per_second": {"r²SCAN+rVV10": [1.9, 5.0, 7.1], "rev-vdW-DF2": [5.2, 7.7, 9.3], "optB88-vdW": [2.6, 5.6, 7.5], "HSE06-D3(BJ)": [1.4, 4.6, 6.7], "ωB97M-V": [0.5, 3.9, 6.1], "spread": [4.7, 3.8, 3.2]}}, "log10_share_of_sites_taken_if_it_did_not_react": {"r²SCAN+rVV10": [0.0, -0.8, -2.9], "rev-vdW-DF2": [-1.0, -3.4, -5.1], "optB88-vdW": [0.0, -1.3, -3.3], "HSE06-D3(BJ)": [0.0, -0.5, -2.5], "ωB97M-V": [0.0, -0.2, -1.9], "spread": [1.0, 3.2, 3.2]}}, "reactions": [{"equation": "O–H* + GaCl₃ → O–GaCl₂* + HCl", "vibrations": "calculated and from the clean face and estimated", "over_its_transition_state_from_the_bound_molecule": {"log10_prefactor_per_second_at_250_C": 13.1, "arrhenius_activation_energy_eV_at_250_C": {"r²SCAN+rVV10": 1.19, "rev-vdW-DF2": 1.19, "optB88-vdW": 1.19, "HSE06-D3(BJ)": 1.22, "ωB97M-V": 1.29}, "log10_rate_constant_per_second": {"r²SCAN+rVV10": [-1.1, 1.6, 3.4], "rev-vdW-DF2": [-1.0, 1.7, 3.5], "optB88-vdW": [-1.1, 1.6, 3.5], "HSE06-D3(BJ)": [-1.4, 1.4, 3.2], "ωB97M-V": [-2.3, 0.7, 2.7], "spread": [1.3, 1.0, 0.8]}}, "log10_reverse_rate_constant_per_second": {"r²SCAN+rVV10": [8.4, 9.1, 9.6], "rev-vdW-DF2": [7.8, 8.6, 9.2], "optB88-vdW": [7.6, 8.5, 9.0], "HSE06-D3(BJ)": [7.9, 8.7, 9.2], "ωB97M-V": [7.5, 8.4, 9.0], "spread": [0.9, 0.7, 0.6]}, "desorption_of_its_by_product": {"log10_prefactor_per_second_at_250_C": 15.0, "arrhenius_activation_energy_eV_at_250_C": {"r²SCAN+rVV10": 0.26, "rev-vdW-DF2": 0.22, "optB88-vdW": 0.3, "HSE06-D3(BJ)": 0.26, "ωB97M-V": 0.24}, "log10_rate_constant_per_second": {"r²SCAN+rVV10": [11.9, 12.5, 12.9], "rev-vdW-DF2": [12.3, 12.8, "at once"], "optB88-vdW": [11.3, 12.0, 12.5], "HSE06-D3(BJ)": [11.8, 12.4, 12.8], "ωB97M-V": [12.0, 12.6, 13.0], "spread": [1.0, 0.8, null]}}, "log10_chance_that_a_colliding_molecule_reacts_before_it_leaves": {"r²SCAN+rVV10": [-3.0, -3.4, -3.6], "rev-vdW-DF2": [-6.2, -6.0, -5.8], "optB88-vdW": [-3.7, -3.9, -4.1], "HSE06-D3(BJ)": [-2.8, -3.2, -3.5], "ωB97M-V": [-2.8, -3.2, -3.5], "spread": [3.4, 2.8, 2.3]}, "log10_rate_per_site_per_second_if_it_were_the_only_reaction": {"r²SCAN+rVV10": [-1.1, 0.8, 0.6], "rev-vdW-DF2": [-2.0, -1.8, -1.6], "optB88-vdW": [-1.1, 0.3, 0.1], "HSE06-D3(BJ)": [-1.4, 0.8, 0.7], "ωB97M-V": [-2.3, 0.5, 0.7], "spread": [1.2, 2.6, 2.3]}}, {"equation": "O–[C₃H₉Si]* + GaCl₃ → O–GaCl₂* + [C₃H₉Si]Cl, where the inhibitor's group is in square brackets", "vibrations": "estimated", "over_its_transition_state_from_the_bound_molecule": {"log10_prefactor_per_second_at_250_C": 13.1, "log10_rate_constant_per_second": {"r²SCAN+rVV10": [-6.2, -2.5, 0.0], "rev-vdW-DF2": [-5.0, -1.5, 0.8], "optB88-vdW": [-5.1, -1.6, 0.7], "HSE06-D3(BJ)": [-6.5, -2.8, -0.2], "ωB97M-V": [-6.6, -2.9, -0.3], "spread": [1.6, 1.4, 1.1]}}, "log10_rate_per_site_per_second_if_it_were_the_only_reaction": {"r²SCAN+rVV10": [-6.2, -3.3, -2.9], "rev-vdW-DF2": [-5.9, -5.0, -4.3], "optB88-vdW": [-5.1, -3.0, -2.6], "HSE06-D3(BJ)": [-6.5, -3.3, -2.8], "ωB97M-V": [-6.6, -3.0, -2.3], "spread": [1.5, 2.0, 2.0]}}]}}, "on_the_layer_with_one_molecule_missing": {"the_layer_alone": {"room_above_the_roomiest_site_Å": 4.3, "gap_eV": {"r²SCAN+rVV10": 4.16, "HSE06-D3(BJ)": 5.06}, "band_edges_from_the_vacuum_eV": {"r²SCAN+rVV10": {"highest_filled": -6.48, "lowest_empty": -2.32}, "HSE06-D3(BJ)": {"highest_filled": -7.15, "lowest_empty": -2.1}}, "dipole_e_Å": -0.36}, "binding": {"value": {"quantity": "adsorption energy of the whole precursor, which is negative where it binds", "eV": {"r²SCAN+rVV10": -2.19, "HSE06-D3(BJ)": -2.27, "optB88-vdW": -2.17, "rev-vdW-DF2": -1.92, "ωB97M-V": -2.22}, "agreement": "The slab's 5 methods with dispersion agree on the sign, and span 0.35 eV, or 16% of r²SCAN+rVV10's value."}, "held_by": "bonding of its Ga to the face's O and hydrogen bonding of its Cl to the face's H", "shortest_distances_Å": {"its Cl to the face's H": 2.18, "its Ga to the face's O": 1.91}, "height_of_its_Ga_above_the_undisturbed_layer's_highest_heavy_atom_Å": -1.7, "bader_charge_of_the_bound_molecule_e": -0.1}, "reactions": [{"sort": "exchange of its Cl with the face's O–H", "equation": "O–H* + GaCl₃ → O–GaCl₂* + HCl"}, {"sort": "scission of its Ga–Cl bond", "equation": "GaCl₃ → GaCl₂* + Cl*", "outcome": "Its products didn't keep their bonds as DFT relaxed them."}, {"sort": "an attack across the Si–O bond that anchors the inhibitor", "equation": "O–[C₃H₉Si]* + GaCl₃ → O–GaCl₂* + [C₃H₉Si]Cl", "outcome": "DFT converged a saddle, which in the learned potential leads from the whole precursor to the products. On the way in between the inhibitors, the potential found no hump that lay above both its own top of the reaction and a level 1.1 eV under the gas.", "values": [{"quantity": "energy of the saddle, from the layer and the gas apart", "eV": {"r²SCAN+rVV10": -0.16, "HSE06-D3(BJ)": -0.2, "optB88-vdW": -0.22, "rev-vdW-DF2": -0.01, "ωB97M-V": -0.23}, "agreement": "The slab's 5 methods with dispersion agree on the sign, and span 0.22 eV, or 138% of r²SCAN+rVV10's value."}, {"quantity": "barrier, from the bound precursor to the saddle", "eV": {"r²SCAN+rVV10": 2.03, "HSE06-D3(BJ)": 2.07, "optB88-vdW": 1.95, "rev-vdW-DF2": 1.91, "ωB97M-V": 1.98}, "agreement": "The slab's 5 methods with dispersion span 0.16 eV, or 8% of r²SCAN+rVV10's value."}, {"quantity": "reaction energy with all the products on the surface, from the layer and the gas apart", "eV": {"r²SCAN+rVV10": -0.42, "HSE06-D3(BJ)": -0.47, "optB88-vdW": -0.5, "rev-vdW-DF2": -0.29, "ωB97M-V": -0.44}, "agreement": "The slab's 5 methods with dispersion agree on the sign, and span 0.21 eV, or 50% of r²SCAN+rVV10's value."}, {"quantity": "reaction energy with its last product in the gas, from the layer and the gas apart", "eV": {"r²SCAN+rVV10": -0.16, "HSE06-D3(BJ)": -0.14, "optB88-vdW": -0.03, "rev-vdW-DF2": -0.04, "ωB97M-V": -0.14}, "agreement": "The slab's 5 methods with dispersion agree on the sign, and span 0.13 eV, or 81% of r²SCAN+rVV10's value."}], "states": [{"state": "the reaction's top", "energy_eV": -0.16, "lengths_Å": {"Si110–Cl137": 2.38, "Ga136–O105": 1.81, "Si110–O105": 2.16, "Ga136–Cl137": 2.27}, "height_of_its_Ga_above_the_undisturbed_layer's_highest_heavy_atom_Å": -2.0, "bonded_neighbours_Å": {"O105": "Al75 1.79, Ga136 1.81, Si110 2.16", "Si110": "C115 1.86, C119 1.87, C111 1.89, O105 2.16, Cl137 2.38", "Ga136": "O105 1.81, Cl139 2.14, Cl138 2.18, Cl137 2.27", "Cl137": "Ga136 2.27, Si110 2.38"}, "bader_charges_e": {"O105": -1.49, "Si110": 2.91, "Ga136": 1.74, "Cl137": -0.67}, "gap_eV": {"r²SCAN+rVV10": 4.34, "HSE06-D3(BJ)": 5.32}, "dipole_e_Å": -0.37}, {"state": "the products on the surface", "energy_eV": -0.42, "lengths_Å": {"Si110–Cl137": 2.18, "Ga136–O105": 1.74, "Si110–O105": 3.23, "Ga136–Cl137": 2.46}, "height_of_its_Ga_above_the_undisturbed_layer's_highest_heavy_atom_Å": -2.0, "bonded_neighbours_Å": {"O105": "Al75 1.73, Ga136 1.74", "Si110": "C115 1.85, C119 1.85, C111 1.86, Cl137 2.18", "Ga136": "O105 1.74, Cl139 2.14, Cl138 2.18, Cl137 2.46", "Cl137": "Si110 2.18, Ga136 2.46"}, "bader_charges_e": {"O105": -1.45, "Si110": 2.92, "Ga136": 1.74, "Cl137": -0.73}, "gap_eV": {"r²SCAN+rVV10": 4.44, "HSE06-D3(BJ)": 5.45}, "dipole_e_Å": -0.12}, {"state": "the surface without what leaves", "energy_eV": -0.16, "lengths_Å": {"Ga136–O105": 1.76}, "height_of_its_Ga_above_the_undisturbed_layer's_highest_heavy_atom_Å": -3.0, "other_changes_among_the_surface's_own_bonds": "O79–H106 formed, and O69–H106 parted", "bonded_neighbours_Å": {"O105": "Al75 1.71, Ga136 1.76", "Ga136": "O105 1.76, O69 2.05, Cl139 2.17, Cl138 2.17"}, "bader_charges_e": {"O105": -1.48, "Ga136": 1.81}, "gap_eV": {"r²SCAN+rVV10": 4.23, "HSE06-D3(BJ)": 5.25}, "dipole_e_Å": -0.6}]}], "rates": {"celsius": [150, 250, 350], "gas_pressure_Pa": 10, "log10_collisions_with_a_site_per_second": [4.3, 4.2, 4.2], "the_whole_molecule": {"vibrations": "estimated", "entropy_of_adsorption_J_per_mol_K_at_250_C_and_1_bar": -195, "desorption": {"log10_prefactor_per_second_at_250_C": 18.2, "arrhenius_activation_energy_eV_at_250_C": {"r²SCAN+rVV10": 2.14, "rev-vdW-DF2": 1.87, "optB88-vdW": 2.12, "HSE06-D3(BJ)": 2.22, "ωB97M-V": 2.17}, "log10_rate_constant_per_second": {"r²SCAN+rVV10": [-7.3, -2.4, 0.9], "rev-vdW-DF2": [-4.1, 0.2, 3.1], "optB88-vdW": [-7.1, -2.3, 1.0], "HSE06-D3(BJ)": [-8.2, -3.2, 0.2], "ωB97M-V": [-7.6, -2.7, 0.7], "spread": [4.1, 3.4, 2.9]}}, "log10_share_of_sites_taken_if_it_did_not_react": {"r²SCAN+rVV10": [0.0, 0.0, 0.0], "rev-vdW-DF2": [0.0, 0.0, 0.0], "optB88-vdW": [0.0, 0.0, 0.0], "HSE06-D3(BJ)": [0.0, 0.0, 0.0], "ωB97M-V": [0.0, 0.0, 0.0], "spread": [0.0, 0.0, 0.0]}}, "reactions": [{"equation": "O–H* + GaCl₃ → O–GaCl₂* + HCl"}, {"equation": "O–[C₃H₉Si]* + GaCl₃ → O–GaCl₂* + [C₃H₉Si]Cl, where the inhibitor's group is in square brackets", "vibrations": "estimated", "over_its_transition_state_from_the_bound_molecule": {"log10_prefactor_per_second_at_250_C": 13.1, "log10_rate_constant_per_second": {"r²SCAN+rVV10": [-11.6, -6.9, -3.7], "rev-vdW-DF2": [-10.2, -5.7, -2.7], "optB88-vdW": [-10.7, -6.2, -3.1], "HSE06-D3(BJ)": [-12.1, -7.3, -4.0], "ωB97M-V": [-11.0, -6.4, -3.3], "spread": [1.9, 1.6, 1.3]}}, "log10_rate_per_site_per_second_if_it_were_the_only_reaction": {"r²SCAN+rVV10": [-11.6, -6.9, -3.7], "rev-vdW-DF2": [-10.2, -5.7, -2.7], "optB88-vdW": [-10.7, -6.2, -3.1], "HSE06-D3(BJ)": [-12.1, -7.3, -4.0], "ωB97M-V": [-11.0, -6.4, -3.3], "spread": [1.9, 1.6, 1.3]}}]}}, "run_times": ["annealing of the layer with the learned potential PET-MAD and D3(BJ), 2 runs (135 to 147 atoms): 353 to 649 s each on 16 vCPUs (AMD EPYC, Intel Xeon).", "search for the precursor's poses on the layer with the learned potential PET-MAD and D3(BJ), 2 runs (139 to 151 atoms): 743 to 1,028 s each on 16 vCPUs (AMD EPYC, Intel Xeon).", "search for the precursor's reaction in the layer with the learned potential PET-MAD and D3(BJ), 6 runs (139 to 151 atoms): 2,261 to 4,333 s each on 16 vCPUs (AMD EPYC, Intel Xeon).", "r²SCAN+rVV10 relaxation of a molecule in the DFT code, with the learned potential PET-MAD choosing the steps, 4 runs (2 to 14 atoms): 15 to 45 s each on 8 vCPUs (AMD EPYC, Intel Xeon).", "r²SCAN+rVV10 single point of a molecule in the DFT code, with a search for lower electronic states, 4 runs (2 to 14 atoms): 16 to 57 s each on 8 vCPUs (AMD EPYC, Intel Xeon).", "r²SCAN+rVV10 relaxation, with the learned potential PET-MAD choosing the steps, 18 runs (125 to 151 atoms): 26 to 264 s each on 16 vCPUs (AMD EPYC, Intel Xeon).", "anneals by molecular dynamics, and relaxations with a learned potential, and not DFT, 6 runs (139 to 151 atoms): 130 to 218 s each on one shared H100.", "r²SCAN+rVV10 single point, with a search for lower electronic states, 15 runs (125 to 151 atoms): 49 to 149 s each on 16 vCPUs (AMD EPYC, Intel Xeon).", "r²SCAN+rVV10 search for a saddle in the DFT code, with the learned potential PET-MAD choosing the steps, 3 runs (139 to 151 atoms): 103 to 186 s each on 16 vCPUs (AMD EPYC, Intel Xeon).", "rev-vdW-DF2 single point, with a search for lower electronic states, 2 runs (135 to 147 atoms): 44 to 54 s each on 16 vCPUs (AMD EPYC).", "optB88-vdW single point, with a search for lower electronic states, 2 runs (135 to 147 atoms): 41 to 55 s each on 16 vCPUs (AMD EPYC).", "HSE06-D3(BJ) single point, with a search for lower electronic states (147 atoms): 14 s on one H100.", "ωB97M-V single point, with a search for lower electronic states, 2 runs (135 to 147 atoms): 22 to 24 s each on one H200.", "rev-vdW-DF2 single point of a molecule in the DFT code, with a search for lower electronic states, 4 runs (2 to 14 atoms): 15 to 83 s each on 8 vCPUs (AMD EPYC, Intel Xeon).", "optB88-vdW single point of a molecule in the DFT code, with a search for lower electronic states, 4 runs (2 to 14 atoms): 11 to 56 s each on 8 vCPUs (AMD EPYC, Intel Xeon).", "HSE06-D3(BJ) single point of a molecule in the DFT code, with a search for lower electronic states, 4 runs (2 to 14 atoms): 14 to 67 s each on 8 vCPUs (AMD EPYC, Intel Xeon).", "ωB97M-V single point of a molecule in the DFT code, with a search for lower electronic states, 4 runs (2 to 14 atoms): 35 to 176 s each on 8 vCPUs (AMD EPYC, Intel Xeon).", "rev-vdW-DF2 single points on 7 structures in the DFT code, with a search for lower electronic states (151 atoms): 528 s on 16 vCPUs (Intel Xeon).", "optB88-vdW single points on 7 structures in the DFT code, with a search for lower electronic states (151 atoms): 391 s on 16 vCPUs (AMD EPYC).", "HSE06-D3(BJ) single points on 7 structures in the DFT code, with a search for lower electronic states (151 atoms): 3,860 s on 16 vCPUs (Intel Xeon).", "ωB97M-V single points on 7 structures in the DFT code, with a search for lower electronic states (151 atoms): 3,982 s on 16 vCPUs (AMD EPYC).", "r²SCAN+rVV10 force constants by finite differences in the DFT code, 2 runs (147 to 151 atoms): 233 to 679 s each on 16 vCPUs (Intel Xeon).", "r²SCAN+rVV10 force constants by finite differences in the DFT code (4 atoms): 99 s on 8 vCPUs (AMD EPYC).", "r²SCAN+rVV10 held relaxation, with the learned potential PET-MAD choosing the steps (139 atoms): 93 s on 16 vCPUs (Intel Xeon).", "HSE06-D3(BJ) single point, with a search for lower electronic states (135 atoms): 14 s on one H200.", "rev-vdW-DF2 single points on 6 structures in the DFT code, with a search for lower electronic states (139 atoms): 342 s on 16 vCPUs (Intel Xeon).", "optB88-vdW single points on 6 structures in the DFT code, with a search for lower electronic states (139 atoms): 341 s on 16 vCPUs (AMD EPYC).", "HSE06-D3(BJ) single points on 6 structures in the DFT code, with a search for lower electronic states (139 atoms): 1,268 s on 16 vCPUs (Intel Xeon).", "ωB97M-V single points on 6 structures in the DFT code, with a search for lower electronic states (139 atoms): 3,773 s on 16 vCPUs (Intel Xeon)."]}